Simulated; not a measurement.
{"step": "Ni(CH3C(O)CHC(CH2)O)* → Ni* + CH3C(O)CHC(CH2)O*", "face": "NiAl(100)", "about": "Part of a network of reactions for the thermal atomic layer deposition of NiAl on itself. The slab was cut from the crystal at rev-vdW-DF2's lattice (a = 2.881 Å), and is 8.6 Å thick, with its lowest 57% of atoms held and Al outermost. In rev-vdW-DF2 its surface energy is 26% above that of the lowest face that was tried, (110), at chemical potentials midway between those of the film's equilibria with its two neighbouring solids. In rev-vdW-DF2's tests of this slab with Cl, CO and an adatom, a finer k-mesh than the energies' moved an energy of adsorption by up to 0.02 eV (1.4%), a wider cell (where the site was the same) by 0.007 eV (0.4%), and more held layers by 0.03 eV (1.9%), where the percentages are of those energies' mean size.", "method": "Plane-wave PAW DFT in our DFT code. rev-vdW-DF2 made the structures and vibrations, from starts that learned potentials proposed, and r²SCAN+rVV10, optB88-vdW and RPBE are single points on those structures. optB88-vdW is close kin to rev-vdW-DF2, so their agreement shows little, and RPBE has no dispersion, so it binds large fragments too weakly. A star marks what is adsorbed. Each fragment is alone in its cell on a clean face, where a film that grows is crowded and rough. Energies are electronic, with no zero-point energy unless they say so. The slab is Al48Ni36, with its lowest 48 atoms held, in a cell of 1.00 nm² by 25 Å, with a dipole correction. Its k-mesh is 2×2 shifted for structures and 3×3 shifted for energies, which are extrapolated from a Gaussian smearing of 0.2 eV. Each energy had a search for lower electronic states. rev-vdW-DF2's also tested for a magnet, and the other methods have spin only where it found one. Wavenumbers are with the slab held still, so by the reduced mass the stretch of a bond to one of its atoms is too low, by up to about half where that atom is much the lighter. Reactants and products are each at their lowest found, and apart, from runs that aren't among those timed here. Atoms count as bonded within 1.22 times the sum of their covalent radii plus 0.1 Å, and hollows of different stacking aren't told apart.", "search": "The learned potential PET-MAD began 32 scans, and refined the lowest, which it also tried at 24 other places. Another learned potential climbed from 32 copies of the lowest tops. DFT tried 1 of the lowest paths, and a lower one may exist. Moves between sites and conformers are taken to be faster than the step. One calculator jumped between all these structures, which is the likely cause of any warning on its trajectory's energy.", "known_errors": ["Against 15 barriers of small molecules on Ru, Rh, Ir and NiAl, derived from measurements (three are those of functionals that match molecular beams, one of them RPBE), the mean absolute error was 0.41 eV (46% of the mean size) in rev-vdW-DF2, 0.50 (55%) in r²SCAN+rVV10, 0.35 (39%) in optB88-vdW and 0.16 (18%) in RPBE. On average rev-vdW-DF2 put the 7 from the gas 0.56 eV (77%) too low, the 5 splittings on the surface 0.29 eV (31%) too low and the 3 recombinations 0.28 eV (22%) too high. In rev-vdW-DF2, 29 differences between them of over 0.2 eV (0.87 on average) were 58% off, and 86% had the right sign. So rev-vdW-DF2 missed our pass mark (0.2 eV and 25%, with differences under 50% off and 85% right in sign). RPBE met it. Trends between faces are barely tested. No measured case had a halogen, a precursor or a large ligand, or was on Mo or a silicide.", "In all 26 whole reactions that were checked against tabulated enthalpies (of metal halides, carbonyls and RuO₄), all four methods put the way from the gaseous precursor to the film too far uphill, by a mean 1.6 to 1.9 eV a molecule (47% to 57% of the mean size). Their spread doesn't show this error, and how it's shared among the steps is unknown.", "A random 162 steps were searched again on PET-MAD alone, about three times as hard and from another seed. In rev-vdW-DF2 its top was over 0.1 eV lower (about 14% of a typical barrier) in 24, and that much higher in 11. Only 10 of the lower ones were converged saddles that lead to the products, and those were at most 0.5 eV lower.", "As a test of the program alone, VASP made r²SCAN+rVV10 single points on the same structures for 1099 steps of smaller fragments without spin. Its barriers differed from our DFT code's by a mean 0.004 eV (0.6% of their mean size), and by at most 0.03."], "outcome": "The top is a saddle that was converged on DFT's forces, with a negative curvature along its mode. DFT relaxations from its two sides gave the structures before and after it. Those could stop at 0.05 eV/Å, so either may be a shelf and no true minimum.", "top_above_the_reactants_eV": {"rev-vdW-DF2": 0.95, "r²SCAN+rVV10": 1.14, "optB88-vdW": 0.85, "RPBE": 0.85, "range": "0.29 eV, 31% of their mean size (0.29 eV without RPBE)"}, "reaction_energy_eV": {"rev-vdW-DF2": -0.36, "r²SCAN+rVV10": -0.26, "optB88-vdW": -0.43, "RPBE": -0.49, "range": "0.23 eV, 60% of their mean size (0.17 eV without RPBE)", "signs": "agree"}, "rates": {"about": "By transition-state theory, at kT/h over the highest in free energy of the top and the two sides, with no tunnelling, diffusion or count of equivalent paths. Where two fragments meet, a constant is per site, and is to be multiplied by both coverages. The adsorbate's atoms vibrate harmonically on a rigid slab, with imaginary modes and those under 50 cm⁻¹ raised to that, which understates the entropy of what is loosely bound.", "°C": [200, 300, 400], "forward": {"rev-vdW-DF2_zero_point_change_to_the_top_eV": 0.0, "rev-vdW-DF2_prefactor_over_the_top_at_300_°C_per_s": "4.3e+12", "log10_rate_constant_per_s": {"rev-vdW-DF2": [2.5, 4.3, 5.6], "r²SCAN+rVV10": [0.5, 2.6, 4.1], "optB88-vdW": [3.5, 5.1, 6.2], "RPBE": [3.5, 5.1, 6.2], "range": [3.0, 2.5, 2.1], "range_without_RPBE": [3.0, 2.5, 2.1]}}, "backward": {"rev-vdW-DF2_zero_point_change_to_the_top_eV": -0.02, "rev-vdW-DF2_prefactor_over_the_top_at_300_°C_per_s": "3.4e+12", "log10_rate_constant_per_s": {"rev-vdW-DF2": [-1.2, 1.2, 2.9], "r²SCAN+rVV10": [-2.1, 0.5, 2.3], "optB88-vdW": [-1.0, 1.4, 3.1], "RPBE": [-1.5, 0.9, 2.7], "range": [1.1, 0.9, 0.8], "range_without_RPBE": [1.1, 0.9, 0.8]}}}, "in_rev-vdW-DF2": {"apart": {"Ni(CH3C(O)CHC(CH2)O)*": "Ni to 4 Al and 1 Ni; C to 1 Al (×3); O to 2 Al (×2)", "Ni*": "Ni to 4 Al", "CH3C(O)CHC(CH2)O*": "C to 1 Al (×3); O to 2 Al (×2)"}, "along_the_path": {"before": {"eV_against_the_top_on_the_structures_mesh": -0.81, "parting_Ni1–C10_Å": 2.35, "bonded": "Ni to 4 Al and 1 Ni; C to 1 Al (×3); O to 2 Al (×2)"}, "top": {"eV_against_the_top_on_the_structures_mesh": 0.0, "parting_Ni1–C10_Å": 3.15, "bonded": "Ni to 2 Al; C to 1 Al (×3); O to 2 Al (×2)"}, "after": {"eV_against_the_top_on_the_structures_mesh": -1.26, "parting_Ni1–C10_Å": 4.68, "bonded": "Ni to 4 Al; C to 1 Al (×3); O to 2 Al (×2)"}}, "at_the_top": {"bonds_to_the_slab_Å": {"Ni1–Al(s)": [2.25, 2.26], "C2–Al(s)": [2.13], "O6–Al(s)": [1.92, 2.22], "C7–Al(s)": [2.15], "C9–Al(s)": [2.1], "O14–Al(s)": [1.91, 1.93]}, "own_bonds_Å": {"C2–C5": 1.43, "C5–O6": 1.34, "C5–C7": 1.44, "C7–C9": 1.52, "C9–C10": 1.52, "C9–O14": 1.52}, "bader_charge_e": -4.34, "bader_charges_e": {"Ni1": -1.04, "C2": -0.5, "C5": 0.55, "O6": -1.39, "C7": -0.47, "C9": -0.17, "C10": 0.02, "O14": -1.41}, "work_function_eV": {"clean": 4.22, "with_it": 3.82}, "largest_move_of_a_slab_atom_Å": 0.24, "wavenumbers_cm-1": "75i 130 148 157 171 205 209 247 260 305 328 349 394 401 498 504 539 599 664 705 738 794 892 901 924 996 1013 1051 1112 1169 1278 1335 1351 1405 1412 1433 2820 2920 2941 2992 2993 3068", "structure_Å": "Ni1 0.00 0.00 1.74; C2 0.33 -6.55 2.10; H3 1.35 -6.66 2.48; H4 -0.40 -7.19 2.60; C5 -0.09 -5.19 1.91; O6 0.83 -4.31 1.49; C7 -1.46 -4.74 1.89; H8 -2.13 -5.28 2.58; C9 -1.62 -3.24 1.73; C10 -1.39 -2.51 3.04; H11 -2.12 -2.82 3.81; H12 -0.37 -2.73 3.42; H13 -1.48 -1.41 2.91; O14 -3.02 -2.84 1.30; Al(s) -1.09 0.92 -0.01; Al(s) 1.29 -0.62 -0.02; Al(s) 0.45 -7.11 0.05; Al(s) -0.30 -2.97 0.13; Al(s) 2.03 -4.62 0.01; Al(s) -1.88 -5.45 -0.10; Al(s) -2.71 -1.48 -0.01; Al(s) -4.16 -3.76 0.04"}}, "run_times": ["a search for a fragment's poses with the learned potential PET-MAD (98 atoms): 806 s on 16 vCPUs (AMD EPYC).", "a search for a step's saddles with the learned potential PET-MAD (98 atoms): 2,502 s on 16 vCPUs (AMD EPYC).", "rev-vdW-DF2 search for a saddle and its ends in our DFT code, with the learned potential PET-MAD choosing the steps (98 atoms): 631 s on 16 vCPUs (AMD EPYC).", "rev-vdW-DF2 relaxation of a slab in our DFT code (84 atoms): 53 s on 16 vCPUs (Intel Xeon).", "rev-vdW-DF2 single point on a slab in our DFT code, with a search for lower electronic states, 3 runs (84 to 98 atoms): 25 to 516 s each on 16 vCPUs (AMD EPYC, Intel Xeon).", "r²SCAN+rVV10 single point on a slab in our DFT code, with a search for lower electronic states, 2 runs (84 to 98 atoms): 180 to 214 s each on 16 vCPUs (AMD EPYC, Intel Xeon).", "optB88-vdW single point on a slab in our DFT code, with a search for lower electronic states, 2 runs (84 to 98 atoms): 37 to 45 s each on 16 vCPUs (AMD EPYC).", "RPBE single point on a slab in our DFT code, with a search for lower electronic states, 2 runs (84 to 98 atoms): 52 to 58 s each on 16 vCPUs (AMD EPYC, Intel Xeon).", "searches for saddles and their ends with a learned potential, and not DFT (98 atoms): 19 s on one shared H100.", "rev-vdW-DF2 force constants of an adsorbate by finite differences in our DFT code, 3 runs (98 atoms): 254 to 491 s each on 16 vCPUs (AMD EPYC)."]}